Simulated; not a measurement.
{"formula": "La3Ta2N5S2", "space_group": "I4/mmm", "property": "electric field gradients and quadrupole couplings", "method": {"name": "r²SCAN", "program": "dft", "known_error": "In our tests on 74 crystals, 83 quadrupole couplings of various elements lay typically 10% from the measured ones, and within 25% four times in five, though small ones can be far off."}, "notes": ["The gradients are for atoms at rest. Vzz is the tensor's principal value of largest size. A coupling is the size of eQVzz/h, for the isotope's tabulated quadrupole moment Q (Stone, IAEA, INDC(NDS)-0833, 2021). A site's number counts its element's sites in the structure's order.", "Spin–orbit coupling is left out, which can move the gradients at and beside Ta. In our tests it moved some heavy elements' by next to nothing, and Bi's in Bi₂Se₃ by over half."], "structure": {"cell": {"a": 4.097, "c": 23.23}, "sites": [["La", "2a", 0, 0, 0], ["La", "4e", 0, 0, 0.1664], ["Ta", "4e", 0, 0, 0.416], ["N", "2b", 0, 0, 0.5], ["N", "8g", 0, 0.5, 0.0921], ["S", "4e", 0, 0, 0.298]], "relaxed_in": "r²SCAN", "starting_structure": "a calculated one from the Alexandria database"}, "values": {"sites": {"La1": {"Vzz_1e21_V_per_m2": -1.47, "asymmetry": 0.0, "isotope": "139La", "quadrupole_coupling_size_MHz": 7.35, "highest_NQR_line_MHz": 1.57}, "La2": {"Vzz_1e21_V_per_m2": 1.04, "asymmetry": 0.0, "isotope": "139La", "quadrupole_coupling_size_MHz": 5.18, "highest_NQR_line_MHz": 1.11}, "Ta": {"Vzz_1e21_V_per_m2": 36.7, "asymmetry": 0.0, "isotope": "181Ta", "quadrupole_coupling_size_MHz": 2816, "highest_NQR_line_MHz": 603}, "N1": {"Vzz_1e21_V_per_m2": -2.35, "asymmetry": 0.0, "Vzz_axis": "along c (towards a neighbouring Ta)", "isotope": "14N", "quadrupole_coupling_size_MHz": 1.16, "highest_NQR_line_MHz": 0.871}, "N2": {"Vzz_1e21_V_per_m2": -2.33, "asymmetry": 0.72, "Vzz_axis": "at right angles to c (towards a neighbouring Ta)", "isotope": "14N", "quadrupole_coupling_size_MHz": 1.15, "highest_NQR_line_MHz": 1.07}, "S": {"Vzz_1e21_V_per_m2": 2.1, "asymmetry": 0.0, "isotope": "33S", "quadrupole_coupling_size_MHz": 3.52, "highest_NQR_line_MHz": 1.76}}}, "ground_state": {"method": "r²SCAN", "program": "dft", "energy_above_hull_meV_per_atom": 0, "magnetic_order": "none"}, "notes_on_the_results": {"notes": ["By Löwdin's projections, N1's p orbital along the axis of Vzz holds 1.42 electrons, and the two across it 1.39 each on average; N2's p orbital along the axis of Vzz holds 1.46 electrons, and the two across it 1.38 each on average. These counts move charge from anions to cations, so they compare only between sites with like neighbours, and to about 0.03 electron. In our tests an imbalance of under 0.2 electron followed the gradient poorly.", "The remaining notes are on the crystal's structure and ground state.", "At its size, the gap in r²SCAN is typically 20 to 40% too narrow, by our tests, and can be under half the real one."]}, "run_times": {"this_property": ["r²SCAN single point with electric field gradients (12 atoms, 243 k-points): 10 s on 4 vCPUs (AMD EPYC).", "r²SCAN single point (12 atoms, 243 k-points): 12 s on 4 vCPUs (AMD EPYC).", "Together these used 88 vCPU-seconds."]}}